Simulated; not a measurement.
{"material": "amorphous SiO₂/largely crystalline HfO₂ with an oxide layer of 50% Ba and 50% Tl, at 10.9×10¹⁴ cations/cm²", "family": "thinner and thicker dipole layers between amorphous silica and largely crystalline hafnia", "design": {"dopant": "Tl", "codopant": "Ba", "share": 50, "cations": 12}, "added_cations_1e14_per_cm2": {"Ba": 5.44, "Tl": 5.44}, "method": "Learned potentials made this structure. NEP89 quenched the two films, and PET-MAD relaxed them, and then, with every mass set to 25 u, melted the middle of the stack at 5000 K, held it at 3200 K for 4.5 ps, cooled it to 1400 K in 9 ps and then to 100 K, and relaxed it. r²SCAN at 500 eV (PAW, Γ point, dipole correction) then relaxed it for up to 12 steps, towards 0.12 eV/Å. Atoms tagged 0 stayed where the potentials put them, and those tagged 2 moved as one body. The undoped stacks' and crystalline oxides' values were calculated beforehand in the DFT code, with the same PAW files. A threshold shift is the vacuum step of a blank, which is the same stack with a layer of HfO₂, less this stack's. The blank's layer has as many cations as this one. What HSE06 adds to the blank is taken from a blank with eight. No cell was tested for whether bonds still join the silica to the hafnia.", "check_against_measurements": "At this dose the method failed its check. With La, Al and Y, mean shifts from the blank were 0.37 V off, where predicting no shift gives 0.29, though the three came out in the measured order. From the stack with no layer, which wasn't the check's zero, they were 0.20 V off. The measured values were interpolated or scaled from other doses, and the other elements and quantities are unchecked at this one. No measured shift was compared for Ba. No measured shift was compared for Tl.", "limits": "There is no silicon channel, gate metal or fixed charge, and the layer was put at the interface by hand. The potentials have no explicit long-range electrostatics. PET-MAD's energies favour large dipoles more than r²SCAN's do, so it probably exaggerates differences between layers. The slab's free faces can set its gap. The melt's height is fixed by an assumed volume for each oxide, which the added thickness mostly repeats.", "note": "This is one small glass. Its step scatters from glass to glass by 0.6 to 1.2 V, depending on the layer, so only the mean of many is a prediction. A state's shares are as the DFT code divides it among the atoms, and another division would give other shares.", "zero_of_the_shifts": "The blank only adds HfO₂ to HfO₂, which should shift nothing, yet its vacuum step lies 0.41 ± 0.05 V from that of the stack with no layer, for an unknown cause. So the zero of these shifts is unsure by about that much, and those from the blank were mostly more negative than the measured ones.", "threshold_shift_of_all_cells_V": {"mean": -1.543, "standard_error": 0.081, "cells": 124, "mean_from_the_stack_with_no_layer": -1.138}, "r2SCAN": {"vacuum_step_hafnia_less_silica_eV": -0.571, "slab_gap_eV": 2.765, "highest_filled_state_shares": {"Si": 0.0, "O": 0.63, "Hf": 0.04, "Tl": 0.32, "Ba": 0.01}, "lowest_empty_state_shares": {"Si": 0.03, "O": 0.34, "Hf": 0.01, "Tl": 0.6, "Ba": 0.03}, "threshold_shift_V": -1.359, "largest_force_left_eV_per_angstrom": 0.373, "dopants": {"Ba": {"effective_coordination_number": 5.48, "oxygen_bond_angstrom": 2.69, "share_of_its_oxygens_on_Si": 0.73, "share_of_its_oxygens_on_Hf": 0.35}, "Tl": {"effective_coordination_number": 3.51, "oxygen_bond_angstrom": 2.521, "share_of_its_oxygens_on_Si": 0.53, "share_of_its_oxygens_on_Hf": 0.58}}, "Si_O_Si_bridges": 39, "oxygens_on_one_Si": 16, "O_O_bonds": 0}, "structure_from_the_learned_potentials": {"cell_angstrom": [10.5, 10.5, 31.0], "elements": "Si Si O O Si O O Si O Si Si Si O O O O Si Si O O O O Si O O O O O Si O Si O O O O O Si O Si O Si O O O O O O O O O Si O Si Si Si Si O Si O O O O O Si Si O O O O O O Si O Hf O Hf O O O O O O O O O Hf O Hf Hf O O O O O O Hf Hf O Hf Hf O O O O O O Hf Hf O Hf Hf Hf O O Hf O Hf O O Hf O Hf O O Hf Hf O Hf O O O O O O Hf O O O O Hf O Hf O O O O O Tl O Ba Ba Ba Tl O O O Tl Tl Tl Tl Ba O O Ba Ba", "tags": "011000010001101000101101010110100101011010111000000101110001111011010101222121111121211212211212111121122221112122212222222212112221112211221111111111111111111111111", "positions_angstrom": [[4.136, 7.156, 6.419], [7.85, 1.345, 12.24], [8.996, 0.303, 12.094], [8.192, 3.64, 8.738], [0.783, 10.255, 6.071], [3.46, 0.611, 9.103], [5.888, 6.121, 8.638], [5.194, 3.428, 16.194], [10.328, 5.417, 8.016], [1.398, 2.364, 6.565], [1.23, 7.497, 5.99], [6.283, 5.999, 15.412], [6.514, 1.056, 13.048], [1.045, 3.868, 6.141], [1.862, 5.706, 9.319], [9.166, 0.664, 8.936], [3.33, 0.616, 7.496], [4.938, 7.411, 9.035], [4.888, 6.878, 15.141], [4.761, 0.127, 6.957], [1.164, 6.929, 18.076], [7.61, 6.399, 14.52], [5.347, 4.935, 7.616], [3.371, 1.26, 11.672], [4.253, 4.158, 8.525], [10.293, 0.669, 22.015], [7.31, 9.97, 7.172], [8.121, 8.552, 15.918], [8.839, 7.454, 14.993], [4.71, 5.647, 6.3], [8.558, 3.498, 10.312], [0.608, 2.029, 7.946], [0.932, 1.259, 5.436], [1.134, 0.783, 10.216], [3.703, 7.352, 7.978], [5.628, 5.866, 12.451], [5.804, 9.42, 7.241], [2.449, 3.035, 9.894], [2.084, 9.89, 15.754], [8.168, 1.87, 6.791], [10.465, 1.552, 9.356], [9.794, 10.191, 6.668], [3.781, 2.117, 19.407], [7.507, 2.383, 11.033], [1.484, 0.452, 14.734], [0.265, 6.257, 5.547], [1.03, 7.616, 7.62], [5.348, 8.243, 6.172], [2.071, 10.156, 7.09], [5.714, 8.797, 8.744], [7.937, 3.423, 7.164], [10.011, 2.751, 10.321], [8.584, 0.428, 7.415], [2.662, 1.464, 10.26], [2.953, 4.569, 9.594], [4.266, 6.322, 11.818], [6.418, 3.913, 6.987], [10.377, 4.962, 6.454], [2.784, 7.264, 5.562], [4.483, 7.425, 10.594], [10.035, 7.485, 9.958], [8.52, 4.774, 11.206], [4.107, 4.152, 17.2], [0.256, 6.779, 8.785], [0.918, 7.21, 16.508], [5.886, 4.425, 15.058], [2.973, 2.084, 6.866], [9.543, 7.928, 13.638], [0.846, 8.879, 5.22], [3.215, 8.926, 14.927], [8.918, 4.305, 6.209], [3.403, 7.305, 14.649], [3.617, 0.295, 25.716], [10.237, 7.293, 24.252], [6.103, 2.044, 23.952], [9.333, 5.51, 21.572], [6.101, 5.543, 23.959], [7.568, 6.761, 21.696], [3.865, 9.479, 19.622], [4.474, 2.317, 15.284], [0.927, 8.819, 16.205], [9.96, 6.665, 15.998], [0.852, 9.042, 23.96], [7.88, 0.235, 21.186], [0.849, 5.544, 23.966], [0.576, 7.483, 20.112], [9.404, 6.126, 19.658], [2.324, 2.044, 25.344], [5.123, 3.64, 18.985], [8.865, 3.792, 25.721], [8.826, 2.049, 23.757], [4.848, 0.276, 22.162], [6.073, 2.365, 20.557], [3.579, 2.05, 23.76], [0.844, 1.64, 19.302], [10.236, 3.793, 24.249], [6.073, 5.441, 21.376], [7.626, 4.215, 21.813], [0.824, 2.236, 21.288], [7.984, 2.233, 21.678], [6.102, 9.042, 23.957], [10.103, 3.659, 22.182], [2.414, 3.454, 21.684], [3.577, 9.041, 23.764], [3.615, 3.793, 25.719], [8.823, 5.542, 23.764], [2.323, 5.542, 25.349], [9.687, 0.218, 19.789], [2.495, 7.58, 21.048], [7.987, 8.741, 21.773], [2.323, 9.042, 25.347], [4.062, 2.081, 21.543], [8.866, 0.296, 25.711], [8.864, 7.293, 25.722], [7.572, 9.042, 25.345], [10.074, 7.352, 22.141], [10.24, 0.294, 24.244], [6.424, 3.792, 25.77], [3.574, 5.542, 23.762], [7.574, 2.044, 25.341], [3.614, 7.292, 25.717], [4.99, 0.294, 24.246], [6.426, 0.295, 25.77], [1.174, 3.792, 25.776], [2.855, 5.527, 21.645], [7.572, 5.542, 25.347], [9.227, 8.723, 20.231], [4.237, 8.89, 21.46], [1.177, 0.294, 25.77], [1.174, 7.295, 25.78], [6.424, 7.294, 25.773], [6.521, 5.002, 19.488], [0.953, 9.51, 19.485], [2.437, 0.856, 21.239], [4.986, 3.793, 24.245], [8.826, 9.039, 23.762], [4.876, 3.948, 22.21], [0.992, 5.578, 20.927], [0.852, 2.045, 23.957], [4.987, 7.291, 24.246], [2.191, 6.623, 15.549], [2.468, 0.324, 19.199], [6.17, 8.738, 20.827], [4.065, 5.144, 20.081], [10.062, 3.449, 15.836], [3.28, 6.996, 13.022], [2.681, 0.125, 17.083], [9.074, 0.193, 15.882], [9.14, 2.329, 20.129], [7.604, 7.816, 18.378], [0.61, 9.611, 12.489], [1.896, 2.686, 16.288], [9.059, 2.979, 14.081], [6.672, 6.017, 16.94], [8.713, 0.054, 18.157], [6.256, 2.911, 17.339], [5.572, 0.124, 15.748], [6.192, 0.339, 19.119], [4.788, 9.906, 12.21], [3.897, 6.956, 18.247], [8.708, 4.146, 17.952], [3.61, 4.998, 11.086], [4.762, 6.967, 22.128], [7.975, 7.037, 11.634], [5.058, 3.231, 12.686]]}, "structure_after_r2SCAN": {"cell_angstrom": [10.5, 10.5, 31.0], "elements": "Si Si O O Si O O Si O Si Si Si O O O O Si Si O O O O Si O O O O O Si O Si O O O O O Si O Si O Si O O O O O O O O O Si O Si Si Si Si O Si O O O O O Si Si O O O O O O Si O Hf O Hf O O O O O O O O O Hf O Hf Hf O O O O O O Hf Hf O Hf Hf O O O O O O Hf Hf O Hf Hf Hf O O Hf O Hf O O Hf O Hf O O Hf Hf O Hf O O O O O O Hf O O O O Hf O Hf O O O O O Tl O Ba Ba Ba Tl O O O Tl Tl Tl Tl Ba O O Ba Ba", "tags": "011000010001101000101101010110100101011010111000000101110001111011010101222121111121211212211212111121122221112122212222222212112221112211221111111111111111111111111", "positions_angstrom": [[4.136, 7.156, 6.419], [7.831, 0.805, 11.911], [8.866, -0.344, 11.704], [8.192, 3.64, 8.738], [0.783, 10.255, 6.071], [3.46, 0.611, 9.103], [5.888, 6.121, 8.638], [5.381, 2.898, 15.733], [10.328, 5.417, 8.016], [1.398, 2.364, 6.565], [1.23, 7.497, 5.99], [6.526, 5.478, 15.105], [6.473, 0.597, 12.702], [1.045, 3.868, 6.141], [1.829, 5.764, 9.337], [9.166, 0.664, 8.936], [3.33, 0.616, 7.496], [4.938, 7.411, 9.035], [5.14, 6.392, 14.96], [4.761, 0.127, 6.957], [1.341, 6.502, 17.757], [7.804, 5.933, 14.176], [5.347, 4.935, 7.616], [3.402, 1.533, 11.591], [4.253, 4.158, 8.525], [10.513, 0.061, 21.626], [7.31, 9.97, 7.172], [8.33, 8.024, 15.642], [9.042, 6.944, 14.698], [4.71, 5.647, 6.3], [8.437, 3.24, 10.292], [0.608, 2.029, 7.946], [0.932, 1.259, 5.436], [1.149, 0.786, 10.204], [3.703, 7.352, 7.978], [5.715, 5.757, 12.251], [5.804, 9.42, 7.241], [2.327, 3.064, 9.722], [2.288, 9.428, 15.438], [8.168, 1.87, 6.791], [10.474, 1.544, 9.354], [9.794, 10.191, 6.668], [3.949, 1.623, 19.003], [7.523, 1.894, 10.708], [1.847, -0.158, 14.206], [0.265, 6.257, 5.547], [1.03, 7.616, 7.62], [5.348, 8.243, 6.172], [2.071, 10.156, 7.09], [5.714, 8.797, 8.744], [7.937, 3.423, 7.164], [9.987, 2.726, 10.339], [8.584, 0.428, 7.415], [2.648, 1.541, 10.207], [2.905, 4.578, 9.544], [4.318, 6.214, 11.718], [6.418, 3.913, 6.987], [10.377, 4.962, 6.454], [2.784, 7.264, 5.562], [4.461, 7.401, 10.572], [9.996, 7.466, 9.939], [8.031, 4.368, 11.301], [4.285, 3.629, 16.724], [0.256, 6.779, 8.785], [1.109, 6.756, 16.19], [6.084, 3.947, 14.65], [2.973, 2.084, 6.866], [9.716, 7.456, 13.343], [0.846, 8.879, 5.22], [3.575, 8.459, 15.014], [8.918, 4.305, 6.209], [3.659, 6.891, 14.564], [3.822, -0.24, 25.29], [10.442, 6.758, 23.826], [6.308, 1.509, 23.526], [9.546, 4.967, 21.147], [6.306, 5.008, 23.533], [7.766, 6.234, 21.226], [4.041, 9.032, 19.206], [4.68, 1.812, 14.789], [1.1, 8.36, 15.838], [10.189, 6.158, 15.651], [1.057, 8.506, 23.534], [8.05, -0.327, 20.834], [1.054, 5.009, 23.539], [0.775, 7.004, 19.749], [9.599, 5.57, 19.243], [2.529, 1.509, 24.918], [5.25, 3.14, 18.521], [9.07, 3.257, 25.295], [9.031, 1.514, 23.33], [5.076, -0.248, 21.744], [6.228, 1.816, 20.139], [3.784, 1.516, 23.334], [0.985, 1.155, 19.036], [10.442, 3.258, 23.823], [6.284, 4.904, 20.961], [7.835, 3.684, 21.409], [1.048, 1.676, 21.011], [8.036, 1.689, 21.266], [6.307, 8.507, 23.531], [10.35, 3.154, 21.77], [2.634, 2.936, 21.302], [3.782, 8.506, 23.337], [3.82, 3.258, 25.292], [9.028, 5.007, 23.338], [2.528, 5.007, 24.923], [9.86, -0.286, 19.434], [2.729, 7.072, 20.589], [8.198, 8.2, 21.382], [2.528, 8.507, 24.921], [4.278, 1.562, 21.133], [9.071, -0.239, 25.285], [9.069, 6.758, 25.296], [7.777, 8.507, 24.919], [10.254, 6.833, 21.725], [10.445, -0.241, 23.818], [6.629, 3.257, 25.344], [3.779, 5.007, 23.336], [7.779, 1.509, 24.915], [3.819, 6.757, 25.291], [5.195, -0.241, 23.82], [6.632, -0.24, 25.344], [1.379, 3.257, 25.35], [3.057, 4.989, 21.232], [7.777, 5.007, 24.921], [9.42, 8.204, 19.828], [4.455, 8.381, 21.028], [1.382, -0.241, 25.344], [1.379, 6.76, 25.354], [6.629, 6.759, 25.347], [6.7, 4.422, 19.082], [1.14, 9.027, 19.112], [2.66, 0.331, 20.882], [5.191, 3.258, 23.819], [9.031, 8.504, 23.336], [5.088, 3.425, 21.788], [1.202, 5.089, 20.534], [1.057, 1.51, 23.531], [5.192, 6.756, 23.82], [2.418, 6.144, 15.339], [2.616, -0.126, 18.827], [6.361, 8.208, 20.375], [4.221, 4.599, 19.638], [10.228, 2.979, 15.353], [3.385, 6.783, 12.95], [2.686, -0.175, 16.73], [9.334, -0.368, 15.554], [9.208, 1.775, 19.758], [7.773, 7.197, 18.076], [0.617, 9.083, 12.05], [2.124, 2.23, 15.599], [9.144, 2.332, 13.723], [7.029, 5.363, 16.591], [8.91, -0.423, 17.772], [6.423, 2.356, 16.879], [5.983, -0.325, 15.315], [6.367, -0.212, 18.68], [4.311, 9.993, 12.361], [4.017, 6.571, 17.996], [8.9, 3.53, 17.592], [3.618, 4.92, 11.0], [4.964, 6.432, 21.698], [7.932, 6.857, 11.517], [5.45, 3.132, 12.214]]}, "run_times": ["melt and quench of 2 cells with the learned potential PET-MAD, 64 runs (165 atoms): 3,746 to 5,618 s each on 4 vCPUs (AMD EPYC).", "r²SCAN relaxation, 124 runs (165 atoms): 135 to 843 s each on 16 vCPUs (AMD EPYC, Intel Xeon).", "HSE06 single point, 4 runs (165 atoms): 507 to 550 s each on 16 vCPUs (AMD EPYC)."]}